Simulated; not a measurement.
{"formula": "Sr2MgMoO6", "space_group": "I4/m", "property": "Seebeck coefficient against doping and temperature", "of": {"carriers": "holes"}, "method": {"name": "Boltzmann equation at a constant relaxation time, on r²SCAN's bands with spin–orbit coupling", "program": "The DFT code and BoltzTraP2 26.3.1", "known_error": "In our only tests with gaps over 1 eV in r²SCAN, on three oxides and TiCoSb, whose gaps reach 2.2 eV, it fell short of all 14 measured coefficients, typically by a third."}, "notes": ["BoltzTraP2 interpolated the bands from 440 k-points that symmetry leaves distinct, and misses further points near the edges by about 1 meV.", "Each mass is that of one parabolic band with as many holes and the same conductivity or Seebeck coefficient.", "The values without an axis are for grains of all orientations side by side.", "While one sign of carrier conducts, the coefficient depends on how the relaxation time changes with energy, and not on its length. The second set of values has scattering in proportion to the density of states, which in doped crystals missed measurements by more, nearly always falling short, and sometimes had the wrong sign.", "Doping only moves the Fermi level in the static crystal's bands, which is crude at 10²¹ per cm³. Phonon drag and polarons are left out, and whether the crystal can be so doped or so heated isn't calculated.", "The remaining notes are on the crystal's structure and ground state.", "A measured crystal that otherwise matches it is reported with a distortion to a lower symmetry, which the calculated one lacks.", "The gap in r²SCAN is typically 20 to 30% too narrow, by our tests."], "caution": "Some of these results are doubtful; see the notes after them.", "values": {"net_doping_per_cm3": [1e+18, 1e+19, 1e+20, 1e+21], "seebeck_coefficient_microvolt_per_K": {"300 K": [742, 544, 346, 154], "600 K": [812, 613, 415, 219], "900 K": [849, 650, 452, 255]}, "seebeck_coefficient_with_scattering_by_density_of_states_microvolt_per_K": {"300 K": [715, 517, 319, 128], "600 K": [780, 582, 384, 188], "900 K": [818, 619, 421, 224]}, "seebeck_coefficient_by_axis_microvolt_per_K": {"a": {"300 K": [748, 550, 353, 164], "600 K": [825, 627, 429, 233], "900 K": [862, 663, 465, 267]}, "c": {"300 K": [737, 538, 340, 146], "600 K": [799, 600, 402, 205], "900 K": [835, 636, 438, 241]}}, "conductivity_over_relaxation_time_1e18_per_ohm_m_s": {"300 K": [0.013, 0.13, 1.3, 12], "600 K": [0.012, 0.12, 1.2, 11], "900 K": [0.01, 0.1, 1.0, 9.8]}, "conductivity_over_relaxation_time_by_axis_1e18_per_ohm_m_s": {"a": {"300 K": [0.0086, 0.086, 0.86, 8.6], "600 K": [0.0085, 0.085, 0.84, 8.4], "900 K": [0.0079, 0.079, 0.79, 7.8]}, "c": {"300 K": [0.021, 0.21, 2.1, 20], "600 K": [0.018, 0.18, 1.8, 17], "900 K": [0.015, 0.15, 1.5, 14]}}, "fermi_level_below_the_valence_band_top_eV": {"300 K": [-0.17, -0.11, -0.04, 0.03], "600 K": [-0.38, -0.26, -0.14, -0.01], "900 K": [-0.61, -0.43, -0.25, -0.06]}, "conductivity_mass_in_electron_masses": {"300 K": [2.2, 2.2, 2.2, 2.3], "600 K": [2.4, 2.4, 2.4, 2.5], "900 K": [2.8, 2.8, 2.8, 2.9]}, "seebeck_mass_in_electron_masses": {"300 K": [6.9, 6.9, 6.8, 6.3], "600 K": [5.9, 5.9, 5.9, 5.7], "900 K": [5.2, 5.2, 5.2, 5.1]}, "highest_power_factor_over_relaxation_time_1e10_W_per_m_K2_s": {"300 K": 30, "600 K": 54, "900 K": 64}, "doping_at_that_power_factor_per_cm3": {"300 K": 9e+20, "600 K": 1e+21, "900 K": 1e+21}, "seebeck_coefficient_at_that_power_factor_microvolt_per_K": {"300 K": 163, "600 K": 219, "900 K": 255}, "gap_of_these_bands_eV": 2.56}, "structure": {"cell": {"a": 5.559, "c": 7.959}, "sites": [["Sr", "4d", 0, 0.5, 0.25], ["Mg", "2a", 0, 0, 0], ["Mo", "2b", 0, 0, 0.5], ["O", "4e", 0, 0, 0.259], ["O", "8h", 0.2239, 0.2946, 0]], "relaxed_in": "r²SCAN", "starting_structure": "a measured one from the Crystallography Open Database"}, "ground_state": {"method": "r²SCAN", "program": "dft", "energy_above_hull_meV_per_atom": 0, "magnetic_order": "none"}, "notes_on_the_results": {"notes": ["The bands have a gap of 2.56 eV, against a gap of 2.57 eV without spin–orbit coupling.", "Within 0.3 eV of their top, the valence bands have maxima at Γ (one valley, shared by 2 bands), at the zone-boundary point k = (0, 0, 1) (one valley, 0.08 eV lower) and at a point near k = (0, 0, 0.27) (2 valleys, 0.18 eV lower). Here k is in the reciprocal axes of the conventional cell. Valleys with a barrier of under 15 meV between them count as one.", "The highest power factor is sought among the dopings of 10¹⁷ to 10²¹ per cm³ that give the coefficient the carriers' own sign, and leave the Fermi level within 0.5 eV of the gap. At 600 and 900 K it is still rising at one of those limits.", "The remaining notes are on the crystal's structure and ground state.", "The crystal's relaxation began in space group P-1 with 10 atoms in the primitive cell, and ended within 0.03 Å of the higher symmetry of space group I4/m."]}, "run_times": {"this_property": ["r²SCAN+SOC single point with band energies, 2 runs (10 atoms, 4×4×4 k-mesh): 22 s (bands at 172 k-points) and 29 s (bands at 300 k-points) on 16 vCPUs (AMD EPYC).", "BoltzTraP2, band interpolation and Boltzmann transport (10 atoms, 12 bands, 440 irreducible k-points): 10 s on 4 vCPUs (AMD EPYC).", "BoltzTraP2, band interpolation and search for valleys (10 atoms, 12 bands, 440 irreducible k-points): 3 s on 4 vCPUs (AMD EPYC).", "Together these used 14 vCPU-minutes."]}}